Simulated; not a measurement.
{"formula": "MgIr5Al4", "space_group": "P4/mmm", "property": "Bader charges", "method": {"name": "r²SCAN, with Bader's analysis of the density", "program": "our DFT code", "known_error": "In our tests on over 100 crystals, our DFT code's and VASP's mean charges of an element differed by 0.01 e in the median, and by about 0.3 e at most, in perchlorates, where our DFT code's match a calculation with all the electrons."}, "notes": ["Sites are numbered by element in the order of the structure's list, and are given only where an element's atoms differ by 0.05 e or more.", "A Bader charge is not an oxidation state: in a salt it's usually smaller, and in an alloy it also counts how the atoms share the space.", "Our own script averages the atoms' charges, and gives any maximum of the density on a bond between two like atoms of a non-metal or metalloid to those atoms.", "Electrons between the atoms, as in an electride, count as an atom's unless the density has a maximum there.", "The values leave out spin–orbit coupling."], "structure": {"cell": {"a": 3.003, "c": 15.118}, "sites": [["Mg", "1a", 0, 0, 0], ["Ir", "1d", 0.5, 0.5, 0.5], ["Ir", "2h", 0.5, 0.5, 0.1086], ["Ir", "2h", 0.5, 0.5, 0.3035], ["Al", "2g", 0, 0, 0.1994], ["Al", "2g", 0, 0, 0.4]], "relaxed_in": "r²SCAN", "starting_structure": "a calculated one from the Alexandria database"}, "values": {"mean_charges_e": {"Mg": 1.62, "Ir": -2.15, "Al": 2.28}, "charges_of_unlike_sites_e": {"Ir1": -2.21, "Ir2": -2.1, "Ir3": -2.17}, "mean_basin_volumes_Å3": {"Mg": 4.7, "Ir": 23.0, "Al": 4.1}}, "ground_state": {"method": "r²SCAN", "program": "our DFT code", "energy_above_hull_meV_per_atom": 16, "magnetic_order": "none"}, "run_times": {"this_property": ["Our DFT code, r²SCAN single point with Bader charges (10 atoms, 676 k-points): 24 s on 4 vCPUs (AMD EPYC)."]}}